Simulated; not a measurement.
{"formula": "LaRh4In", "space_group": "F-43m", "property": "relaxed structure and formation energy", "method": {"name": "r²SCAN", "program": "dft", "known_error": "On alloys and other crystals with few anions or none in our tests, it missed measured formation enthalpies by 0.05 eV per atom and volumes by 1.5% on average. Its competing phases and elements may have used any of our builds. Put on one zero, their energies agreed within 0.13 meV per atom in nine of ten, but about one magnetic run in fifty ended in another state."}, "notes": ["A learned potential took the relaxation's first steps, and DFT finished it. No distortion of lower symmetry was looked for, except any that an order of spins or orbitals brings, so the crystal may be unstable against one.", "The hull is built from a list of measured and predicted phases of these elements, in the same method. Most of those were relaxed by a learned potential and then loosely by DFT, which in a few left the potential's cell as it was.", "In our tests the cohesive energies of 22 transition metals missed by 0.4 eV per atom on average, and a compound carries its elements' errors in proportion.", "The states at the Fermi level are averaged over about 0.1 eV.", "The formation energy is relative to double hcp La, fcc Rh and tetragonal In.", "Our list of phases has no other structure of this formula, so none was compared."], "structure": {"cell": {"a": 7.534}, "sites": [["La", "4a", 0, 0, 0], ["Rh", "16e", 0.6239, 0.6239, 0.6239], ["In", "4c", 0.25, 0.25, 0.25]], "relaxed_in": "r²SCAN", "before_relaxation": {"source": "a calculated one from the Alexandria database", "space_group": "F-43m", "cell": {"a": 7.594}, "sites": [["La", "4a", 0, 0, 0], ["Rh", "16e", 0.6242, 0.6242, 0.6242], ["In", "4c", 0.25, 0.25, 0.25]]}}, "values": {"formation_energy_eV_per_atom": -0.445, "energy_above_hull_meV_per_atom": 95, "cohesive_energy_eV_per_atom": 5.13, "band_gap_eV": 0.0, "states_at_fermi_level_per_eV_per_atom": 1.13, "unenhanced_sommerfeld_coefficient_mJ_per_K2_per_mol_of_atoms": 2.67, "density_g_per_cm3": 10.33, "volume_Å3_per_atom": 17.82, "magnetic_order": "none", "dimensions_of_bonding": 3, "is_polar": false, "nearest_neighbours_Å": {"Rh–Rh": 2.64, "Rh–In": 3.12, "La–Rh": 3.13}, "neighbours": {"La": "12 Rh at 3.13 Å and 4 In at 3.26 Å", "Rh": "6 Rh (3 at 2.64 and 3 at 2.69 Å), 3 In at 3.12 Å and 3 La at 3.13 Å [icosahedron]", "In": "12 Rh at 3.12 Å and 4 La at 3.26 Å"}, "lowest_mixture_of_other_formulas": [{"formula": "LaRh3", "space_group": "P6_3/mmc", "share_of_atoms": 0.667, "formation_energy_eV_per_atom": -0.553, "structure_is_from": "the Materials Project"}, {"formula": "RhIn", "space_group": "Pm-3m", "share_of_atoms": 0.333, "formation_energy_eV_per_atom": -0.515, "structure_is_from": "the Materials Project"}], "energy_above_that_mixture_meV_per_atom": 95}, "notes_on_the_results": {"notes": ["No lower state came from starting with parallel or opposed spins."]}, "run_times": {"relaxation_and_ground_state": ["The learned potential PET-MAD, first guess at the structure, which DFT may not use (6 atoms): 10 s on 4 vCPUs (AMD EPYC).", "r²SCAN single point, 16 runs: from 6 s (6 atoms, 432 k-points, light settings) to 29 s (12 atoms, 216 k-points, spin-polarised, light settings) on 4 vCPUs (AMD EPYC), summing to 3.7 min.", "r²SCAN single point, 2 runs (12 atoms, 216 k-points, spin-polarised, light settings): 10 to 11 s each on 16 vCPUs (AMD EPYC).", "r²SCAN relaxation (6 atoms, 7×7×7 k-mesh, 4 steps): 11 s on 4 vCPUs (AMD EPYC).", "r²SCAN single point with band energies (6 atoms, 432 k-points, bands at 83 k-points): 12 s on 4 vCPUs (AMD EPYC).", "Together these used 23 vCPU-minutes."]}}